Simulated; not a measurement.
{"formula": "LiNb3O8", "space_group": "P2_1/c", "property": "the electronic and static permittivities, Born charges and optical vibrations at Γ", "method": {"name": "the dielectric response, starting from the crystal as relaxed in HSE06", "program": "our DFT code", "run_in": "HSE06", "by_quantity": ["birefringence: HSE06, of the electrons alone, at long wavelengths; in size", "refractive index: HSE06, of the electrons alone, at long wavelengths"], "in_general": "Perturbation theory gives the electronic permittivity and, except in most magnets, the Born charges. Where it can't take the ground state's functional, another stands in. Harmonic vibrations give the ions' part. Against measurements, r²SCAN's electronic permittivity was typically 5% off (HSE06's 2%), at worst 31% high or 66% low, and the top frequency 3%. Across 120 crystals, r²SCAN's static permittivity was typically 4% off below 20, and 21% above. Our DFT code gives the electrons' response and force constants. A repeat uses VASP. Our own scripts take slopes where runs give only forces or Berry phases, impose symmetry and sum rules, find the modes, and apply Gonze and Lee's formulas.", "caveats": ["Our DFT code calculated the response to a field and the vibrations at Γ by perturbation theory in HSE06, for the relaxed crystal. The force constants come from a coarser k-mesh than usual, and are corrected by the change that r²SCAN shows between the two. The field's k-mesh was a little too coarse. So the response is corrected by two thirds of the change that r²SCAN shows from that mesh to a converged one, since HSE06's electronic permittivity changed by about that share in our tests.", "Those differ slightly, which adds to the error of any difference between the runs, and can by itself fail a check."]}, "structure": {"cell": {"a": 7.485, "b": 5.016, "c": 15.319, "beta": 107.23}, "sites": [["Li", "4e", 0.234, 0.2416, 0.0771], ["Nb", "4e", 0.0176, 0.739, 0.165], ["Nb", "4e", 0.2522, 0.7428, 0.4251], ["Nb", "4e", 0.4925, 0.2305, 0.3315], ["O", "4e", -0.0023, 0.0585, 0.099], ["O", "4e", 0.0835, 0.5866, 0.7833], ["O", "4e", 0.1476, 0.0629, 0.4497], ["O", "4e", 0.235, 0.6002, 0.1547], ["O", "4e", 0.2814, 0.0835, 0.8455], ["O", "4e", 0.3518, 0.6061, 0.5388], ["O", "4e", 0.4167, 0.0662, 0.219], ["O", "4e", 0.4601, 0.5786, 0.8988]], "relaxed_in": "HSE06", "starting_structure": "a measured one from the Crystallography Open Database"}, "values": {"electronic_permittivity": 4.73, "static_permittivity": 35.0, "refractive_index": 2.175, "birefringence": 0.096, "lowest_optical_vibration_at_Γ_in_cm⁻¹": 62, "highest_vibration_at_Γ_without_the_longitudinal_shift_in_cm⁻¹": 929, "highest_vibration_at_Γ_with_the_longitudinal_shift_in_cm⁻¹": 936}, "notes_on_the_results": {"notes": ["Our DFT code calculated the response to a field and the vibrations at Γ by perturbation theory in HSE06, for the relaxed crystal. The force constants come from a coarser k-mesh than usual, and are corrected by the change that r²SCAN shows between the two. The field's k-mesh was a little too coarse. So the response is corrected by two thirds of the change that r²SCAN shows from that mesh to a converged one, since HSE06's electronic permittivity changed by about that share in our tests. Uncorrected, its mean is 4.70.", "Electronic permittivity ε∞, with the ions held: 4.92 along b, and from 4.51 to 4.76 in the plane of a and c, with a mean of 4.73. Well below the gap and above the vibrations, the mean gives a refractive index of 2.175, and the birefringence is 0.096.", "Born charges in e, as means over directions, with their range over an element's sites: Li +1.34, Nb +6.25 to +7.32, O −2.78 to −2.47.", "Static permittivity, with the ions free and the cell held: 37.6 along b, and from 24.3 to 43.2 in the plane of a and c, with a mean of 35.0. Of the 30.3 that the ions add to the mean, 4.25 comes from the vibration at 223 cm⁻¹ (kinetic energy 67% O and 28% Nb) and 3.91 from that at 79 cm⁻¹ (87% Nb and 11% O). The polar vibrations' mean frequency, weighted by what each adds and taken over inverse squares, is 161 cm⁻¹.", "Optical vibrations at Γ, without the longitudinal shift, run from 62 to 929 cm⁻¹, and number 141. The lowest one's kinetic energy is 79% Nb and 20% O, and the highest one's 95% O. With the field that a long polar wave brings, the highest frequency in any direction is 936 cm⁻¹."]}, "run_times": {"this_calculation": ["Our DFT code, HSE06 DFPT Γ-point phonons with their ground state (48 atoms, 8 k-points): 25 min on 32 vCPUs (AMD EPYC).", "Our DFT code, r²SCAN DFPT Γ-point phonons with their ground state, 2 runs (48 atoms): 81 s (8 k-points) and 1.8 min (18 k-points) on 16 vCPUs (AMD EPYC).", "Our DFT code, HSE06 single point (48 atoms, 6 k-points): 41 s on 16 vCPUs (Intel Xeon).", "Our DFT code, HSE06 DFPT permittivity and Born charges with their ground state (48 atoms, 6 k-points): 25 min on 16 vCPUs (AMD EPYC).", "Our DFT code, r²SCAN DFPT permittivity and Born charges with their ground state (48 atoms, 6 k-points): 2.3 min on 16 vCPUs (AMD EPYC).", "Our DFT code, r²SCAN DFPT permittivity and Born charges with their ground state (48 atoms, 18 k-points, 18-point k-mesh for the density and further k-points of its own for the field's response): 32 s on 16 vCPUs (AMD EPYC).", "Together these used 22 vCPU-hours."]}}